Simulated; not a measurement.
{"formula": "Pb2LaAgS4", "space_group": "Cmcm", "property": "Bader charges", "method": {"name": "r²SCAN+rVV10, with Bader's analysis of the density", "program": "our DFT code", "known_error": "In our tests on over 100 crystals, our DFT code's and VASP's mean charges of an element differed by 0.01 e in the median, and by about 0.3 e at most, in perchlorates, where our DFT code's match a calculation with all the electrons."}, "notes": ["A Bader charge is not an oxidation state: in a salt it's usually smaller, and in an alloy it also counts how the atoms share the space.", "Our own script averages the atoms' charges, and gives any maximum of the density on a bond between two like atoms of a non-metal or metalloid to those atoms.", "The values leave out spin–orbit coupling.", "The remaining notes are on the crystal's structure and ground state.", "r²SCAN+rVV10 puts Cu's and Ag's filled d levels too high, so such a compound's gap is typically 0.6 to 1.1 eV too narrow, and can close.", "With spin–orbit coupling a gap in r²SCAN+rVV10 is usually too narrow, so it needn't be nearer the real one than the gap without."], "values": {"mean_charges_e": {"Ag": 0.34, "Pb": 1.06, "La": 1.93, "S": -1.1}, "mean_basin_volumes_Å3": {"Ag": 19.6, "Pb": 23.6, "La": 21.9, "S": 27.5}}, "structure": {"cell": {"a": 4.058, "b": 13.685, "c": 14.298}, "sites": [["Ag", "4c", 0, 0.1485, 0.25], ["Pb", "8f", 0, 0.3693, 0.5553], ["La", "4c", 0, 0.8832, 0.25], ["S", "4a", 0, 0, 0], ["S", "4c", 0, 0.5347, 0.25], ["S", "8f", 0, 0.2888, 0.1289]], "relaxed_in": "r²SCAN+rVV10", "starting_structure": "a calculated one from the Alexandria database"}, "ground_state": {"method": "r²SCAN+rVV10", "program": "our DFT code", "energy_above_hull_meV_per_atom": 62, "magnetic_order": "none"}, "run_times": {"this_property": ["Our DFT code, r²SCAN+rVV10 single point with Bader charges (16 atoms, 96 k-points): 78 s on 4 vCPUs (Intel Xeon)."]}}